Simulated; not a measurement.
{"formula": "SrAg2SiS4", "space_group": "I222", "property": "point defect", "of": {"defect": "Pm on Ag's site"}, "method": {"name": "r²SCAN supercell at one k-point, searched from several starting structures in PBEsol, corrected for its size, and set against HSE06's band edges, with the 4f electrons of Pm held in the core, as many as Pm³⁺ has", "program": "VASP 6.6.1, with our DFT code for the band edges and the permittivity, and pydefect 0.10.1 for the correction", "known_error": "This sort of defect wasn't checked systematically, but donors' levels deeper than 0.1 eV were 0.4 eV from measured ones on average, and anion vacancies' 0.6 eV; any level at which the 4f shell of Pm gains or loses an electron is missing, and so is any charge that needs one; formation energies were 0.5 eV off for Schottky and Frenkel pairs, nearly all in halides, and a like calculation of neutral oxygen vacancies was 0.8 eV off."}, "notes": ["Charges from +2 to −4 were calculated, in a supercell of 48 atoms whose images lie 10.2 Å apart. There, at one mean-value k-point, away from Γ, VASP relaxed 29 defect structures with PBEsol, and then, with r²SCAN, the best at each charge that the defect held. A relaxation stops, often at its first step in the second functional, once it is predicted to gain under 4 meV more in the first or 8 meV in the second, and that gain is counted. One that runs out of steps may have up to 50 meV left. The size correction (after Kumagai and Oba) uses a static permittivity of 10.4 to 14.7 by axis.", "Only the nearest neighbours are listed, so longer bonds may be left out.", "The remaining notes are on the crystal's structure and ground state.", "r²SCAN puts Cu's and Ag's filled d levels too high, so such a compound's gap is typically 0.6 to 1.1 eV too narrow, and can close."], "caution": "Some of these results are doubtful; see the notes after them.", "structure": {"cell": {"a": 6.747, "b": 6.841, "c": 7.626}, "sites": [["Ag", "4i", 0, 0, 0.2966], ["Sr", "2b", 0.5, 0, 0], ["Si", "2d", 0, 0.5, 0], ["S", "8k", 0.1827, 0.3164, 0.8422]], "relaxed_in": "r²SCAN", "starting_structure": "a calculated one, made by putting other elements into a structure from the Materials Project or the Crystallography Open Database and relaxing it with the learned potential PET-OMat"}, "values": {"stable_charges": null, "transition_levels": null, "formation_energy_with_fermi_level_at_valence_band_top_eV": null, "formation_energy_with_fermi_level_in_mid_gap_eV": null}, "ground_state": {"method": "r²SCAN", "program": "our DFT code", "energy_above_hull_meV_per_atom": 0, "magnetic_order": "none"}, "notes_on_the_results": {"notes": ["The band edges are HSE06's, by our DFT code, 1.7 eV apart. Aligned by the mean electrostatic potential, HSE06's valence-band top lies 0.43 eV below r²SCAN's, and its conduction-band bottom 0.15 eV above r²SCAN's, whose gap is 1.13 eV with the supercell's settings. Unless it is said below, a deep level stays put while those edges move, so its depth changes by that edge's shift.", "The defect's levels aren't settled, since at a charge of −3 and −4 the whole cell rearranged. Started from the same rearrangement, the perfect supercell gains nothing that matters in PBEsol, so the rearrangement is the defect's own, and reaches too far for this cell.", "The study goes on without counting those runs of the defect, so none of the numbers below is settled. That leaves no calculated state at a charge of −3 and −4, though one there may be stable. It may lie far lower, so any formation energy below may be far too high, and any charge beyond those that were calculated is a guess. As the Fermi level rises through the gap, the defect's charge goes from +2 to +1, then −1. (+2/+1) lies 0.90 eV above the valence-band top and 0.80 eV below the conduction-band bottom: its electron traps itself on a single Pm (one with 6 S neighbours). That comes from the closed shell's own orbital, counted from the band edge, which avoids the self-interaction that spreads such a carrier. This level moves with that edge, so HSE06's shift is no part of its depth. (+1/−1) isn't settled: at a charge of 0, a further electron may well be held like the one before it, but this method can't show by how much. The charge of −1 may not be stable at all, since the state at a charge of 0 may lie lower.", "At a charge of +2, it has 6 S at 2.75 to 2.97 Å and 1 Ag at 3.35 Å, where Ag had 4 S at 2.51 to 2.71 Å, and lies 1.6 Å off the site. At a charge of −1, with one unpaired electron and 46% of the atoms' spin on one Pm and one Ag, it has 6 S at 2.76 to 3.23 Å and 1 Ag at 2.99 Å, where Ag had 4 S at 2.51 to 2.71 Å, and one Ag atom has moved 1.6 Å towards the defect's site. At a charge of +1 the defect has the trapped electron. 68% of its orbital is on one Pm. The Pm's 6 bonds to S, of 2.75 to 2.97 Å, change by between −0.07 and +0.24 Å. The Pm moves 0.29 Å relative to those neighbours.", "Formation energy, not settled: 3.30 eV with the Fermi level in mid-gap (1.60 eV at the valence-band top and 4.15 eV at the conduction-band bottom), under the conditions of growth that favour the defect most, with chemical potentials, counted from the elements at 0 K, of −5.16 eV for Pm and 0.00 eV for Ag, in equilibrium with elemental Ag, solid Sr₂SiS₄ from the Materials Project, solid SrSi₂S₅ from our own calculations and solid Pm₃AgSiS₇ (structure by analogy).", "At a charge of +1 the defect can capture a hole from the valence-band top, which frees 0.90 eV. Its luminescence isn't settled, since its levels aren't, so these numbers are only for information. The atoms then move, by 5.6 amu^½ Å in mass-weighted distance, and give 0.37 eV to phonons, so the emission peaks at 0.54 eV. Of that relaxation, 0.13 eV is the correction for the cell's size, mostly for the ions' polarisation beyond it. The motion and its forces are only those within the cell. By the forces that set off that motion, the phonons' mean energy is 24 meV, and so the Huang–Rhys factor is 15. That makes the band 0.22 eV wide at half its height in the cold, and 0.34 eV at 300 K. The two states' parabolas cross 0.20 eV up, which is the classical barrier to capture without light. Any error in HSE06's gap passes into these energies.", "At a charge of −1, −3 and −4 at least one starting structure didn't settle, or rearranged the whole cell, and is left out. The 4f electrons of Pm are held in the core, so any band edge, level or trapping that they would bring is left out.", "These further numbers aren't settled. States at a charge of −3 and −4 aren't counted, since the whole cell rearranged. If they are counted, then by r²SCAN's own states, at +2, +1, 0, −1, −2, −3 and −4, without the trapped one, (+1/−1) lies 0.08 eV below the conduction-band bottom, (+1/0) lies 0.09 eV inside the conduction band, the uncounted state at a charge of −3 misses being stable by 0.65 eV and the uncounted state at a charge of −4 misses being stable by 0.99 eV."]}, "run_times": {"this_property": ["Our DFT code, r²SCAN single point (8 atoms, 4×4×4 k-mesh): 5 s on 4 vCPUs (AMD EPYC).", "Our DFT code, HSE06 single point (8 atoms, 96 k-points): 4.3 min on 16 vCPUs (AMD EPYC).", "Our DFT code, r²SCAN single point with band energies (8 atoms, 108 k-points, bands at 4 k-points): 11 s on 4 vCPUs (AMD EPYC).", "Our DFT code, r²SCAN DFPT Γ-point phonons, permittivity and Born charges with their ground state (8 atoms, 96 k-points, further k-points of its own for the field's response): 96 s on 4 vCPUs (Intel Xeon Platinum 8488C).", "pydefect, finite-size charge corrections, 37 runs: 2 to 5 s each on 4 vCPUs, summing to 1.7 min.", "Its runs, timed or not, include those on the perfect crystal, and any on an element, but not those behind its hull of competing phases."]}}